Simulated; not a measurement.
{"formula": "BaMg4Al", "space_group": "Pmma", "property": "optical response and colour of a metal", "method": {"name": "r²SCAN", "program": "dft", "known_error": "In our tests on 21 metals, its reflectance near 633 nm missed the measured one by 4 percentage points in the median, but by 19 to 28 in copper, TiN and AuAl₂, and in an earlier test by 38 in VN."}, "notes": ["The spectrum is that of independent particles, without local fields or spin–orbit coupling. The free electrons' damping isn't calculated, but taken as 0.1 eV. The transitions between bands are smeared by 0.1 eV, and their lifetimes, which would smooth peaks and dips, are left out.", "A reflectance is a flat surface's at normal incidence, and the colour is that of its mirror reflection in daylight. They and ε are means over polarisations. The film is free-standing and has that mean ε, and the sunlight is AM1.5G. The sphere is far smaller than the wavelength, and a value for a range is a mean over photon energy.", "The lowest plasmon is taken as the first energy at which ε₁ rises through zero with an ε₂ under 2, or under 5 if that zero is sharp. The strongest peak of energy loss can lie far higher. Over 8 eV ε₁ often grazes zero, so the plasmon can be many eV wide, and another zero could have counted. Its energy hasn't been tested against measurement."], "structure": {"cell": {"a": 8.629, "b": 4.668, "c": 8.343}, "sites": [["Ba", "2e", 0.25, 0, 0.3834], ["Mg", "2a", 0, 0, 0], ["Mg", "2f", 0.25, 0.5, 0.0369], ["Mg", "4j", 0.0639, 0.5, 0.7124], ["Al", "2e", 0.25, 0, 0.7948]], "relaxed_in": "r²SCAN", "starting_structure": "a calculated one from the Alexandria database"}, "values": {"unscreened_plasma_energy_of_free_electrons_eV": 2.94, "least_unscreened_plasma_energy_over_polarisations_eV": 2.21, "polarisation_of_plasmon_and_onset": "along b", "lowest_plasmon_eV": 10.0, "interband_onset_eV": null, "reflectance_percent": {"450 nm": 73, "550 nm": 70, "633 nm": 67, "650 nm": 67}, "permittivity_at_633_nm": {"ε1": -12, "ε2": 29}, "interband_ε2": {"0.5 eV": 38, "0.75 eV": 34, "1 eV": 40, "1.25 eV": 45, "1.5 eV": 42, "2 eV": 28, "3 eV": 8.3, "5 eV": 1.9}, "plasmonic_quality_−ε1/ε2_at_633_nm": 0.41, "colour_CIELAB": {"L*": 87, "a*": -1, "b*": -2, "C*": 2}, "sunlight_absorbed_by_an_opaque_piece_percent": 33, "daylight_through_a_10_nm_film_percent": 17, "width_of_hyperbolic_range_eV": 0.0, "absorption_of_a_small_sphere_in_water_um2_per_um3": {"400 to 700 nm": 12, "700 to 1350 nm": 3.4}, "mean_interband_ε2_from_800_to_2500_nm": 40}, "ground_state": {"method": "r²SCAN", "program": "dft", "energy_above_hull_meV_per_atom": 53, "magnetic_order": "none"}, "notes_on_the_results": {"notes": ["The free electrons' plasma energy is 2.94 eV (3.2 along a, 3.3 along b and 2.2 along c). The plasmon is given for light polarised along b, where the crystal conducts best. That polarisation's ε₁ first rises through zero at 0.54 eV, but with an ε₂ of 32 that is too damped to count as a plasmon. The lowest zero that is sharp, or has little loss, is the plasmon at 10.00 eV.", "Up to 8 eV, the mean ε₂ of the transitions between bands has a local peak of 46 at 1.3 eV. For light polarised along b, the ε₂ of the transitions between bands is already over 1 at 0.3 eV, the lowest energy that is looked at, so no onset is given. A clear window, in which it stays under 1 just above the plasmon, is looked for only where the plasmon lies under 5 eV.", "At 633 nm, depending on the polarisation, it reflects 68% along a, 72% along b and 62% along c, a contrast of 10 points.", "The absorption of a small sphere of it in water has no strong, clear peak between 0.5 and 5 eV, but rises to 284 μm² per μm³ by 5 eV. The sphere's plasmon needs ε₁ near −3.5 and a small ε₂.", "From 0.3 eV, the lowest energy that is looked at, to 0.65 eV, ε₁ is negative for one polarisation and positive for another, and that is the widest of several such stretches. But to count as hyperbolic it has to be larger in size than ε₂ in both, and no such range is 0.05 eV wide. Within that stretch it comes nearest at 0.44 eV, where ε is −39 + 66i along a, −16 + 39i along b and 28 + 46i along c."]}, "run_times": {"this_property": ["r²SCAN single point with independent-particle optics (12 atoms, 192 k-points, 96-point k-mesh for the optics, 157 bands, k·p interpolation between the k-points): 1.9 min on 4 vCPUs (AMD EPYC)."]}}